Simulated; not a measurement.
{"material": "amorphous Hf₀.₈Mg₀.₂O₁.₈ on monolayer MoSe₂", "family": "amorphous insulators on monolayer channels", "design": {"channel": "MoSe2", "host": "Hf", "guest": "Mg", "share": 0.2, "nitrogen": 0}, "what": "one periodic stack of amorphous Hf₀.₈Mg₀.₂O₁.₈ and monolayer MoSe₂, with two interfaces", "formula": "Hf36Mg9Mo12H8O85Se24", "method": "A stack is periodic, with one perfect trigonal prismatic sheet of 12 formula units between the two faces of a film of the insulator. The film was melted and quenched alone by the learned potential PET-MAD, with every mass set to 25 u, and four hydrogens on each face, which extra anions balance (two H₂O in an oxide). Restraints kept it within 21 Å, the anions apart, and each hydrogen on an anion near its face. That potential, with D3's dispersion, laid the sheet on the film and set the stack's height. Then r²SCAN+rVV10 relaxed its atoms for up to about eight steps at Γ, and r²SCAN at one other k-point lined up the sheet and the film's middle by the potentials at their atoms. The insulator's edges are medians over 6 cells of the glass alone, which PET-MAD quenched and r²SCAN relaxed. They are from PBE0 with 1/ε∞ of exact exchange, in one snapshot of PET-MAD's zero-point and 300 K vibrations. The sheet is cut from the 2H crystal, as r²SCAN+rVV10 relaxes that. Its edges are the free sheet's in HSE06, each moved as spin–orbit coupling moves r²SCAN's. The code is our DFT code, but for the crystal, the spin–orbit shifts and the glass's ε∞, which are VASP's.", "check_against_measurements": {"summary": "This method failed its check, against 20 barriers for holes by photoemission on MoS₂ and WS₂ of one or more layers. A change of insulator was 1.31 eV off (root mean square), where 0.5 was allowed and predicting no change gives 1.28. The values were 1.0 eV off, and the worst, one each of TiO₂ and ZnO, 2.5 eV. Three changes of channel on silica were 0.95 eV off, against 0.57. Six conduction edges by internal photoemission were from 0.4 eV too low to 1.4 eV too high. These figures are from before hydrogen was tethered to the anions in the melt. The channel's gap, which the barrier for electrons subtracts, is unchecked, as are the density, the permittivity and the bonds.", "properties": {}}, "caveats": ["The barriers rest on the dipoles of the film's faces, which the potential and the assumed amount of hydrogen set, and the standard errors leave that out. The potential feels no long-range field, and nothing keeps a film unpolarised. So a stack's barriers are for the film's middle, between faces whose own can differ by 2 eV. An insulator that is grown on a sheet may meet it quite differently, and its screening of the sheet's gap isn't included.", "A stack has a gap if r²SCAN gives it over 0.3 eV at its one k-point. The others are averaged in, and the mean is unsound if they are the majority.", "By our own rule, a cell is partly crystallised if its cations' strongest Bragg peak is over half a perfect crystal's. Glassy ones have 0.15 to 0.4 of it, and some lie between.", "The hybrid's gaps of these glasses can miss those of real films by about 2 eV either way. Silica's is 9.9 eV against a measured 8.9 (Afanas'ev and Stesmans, 2000).", "The quick quench leaves defects in some films, such as molecules of water, or silicon with under four anions."], "this_stack": {"electron_barrier_ev": 1.961, "hole_barrier_ev": 2.429, "r2scan_gap_at_one_k_point_ev": 2.001}, "mean_of_all_stacks": {"electron_barrier_ev": 2.124, "hole_barrier_ev": 2.266, "percent_with_a_gap": 100.0}, "partly_crystallised": false, "strongest_bragg_peak_of_the_cations": 0.32, "closest_pair_across_without_hydrogen": {"atoms": "Se–O", "angstrom": 3.03}, "hydrogens_on_no_anion": 0, "oxygens_with_two_or_more_hydrogens": 0, "quench_ps": 13.8, "structure_from_learned_potential": {"lattice_angstrom": [[11.46, 0.0, 0.0], [-5.73, 9.924, 0.0], [0.0, 0.0, 24.068]], "sites_fractional": [["Mo", 0.1618, 0.6728, 0.0632], ["Se", 0.8252, 0.3401, 0.9969], ["Se", 0.8283, 0.34, 0.1331], ["Mo", 0.3288, 0.0082, 0.0632], ["Se", 0.9944, 0.6723, 0.9946], ["Se", 0.9965, 0.6744, 0.1327], ["Mo", 0.1623, 0.1735, 0.0637], ["Se", 0.8288, 0.8398, 0.9945], ["Se", 0.8289, 0.8406, 0.1304], ["Mo", 0.3287, 0.5066, 0.0635], ["Se", 0.9955, 0.1731, 0.995], ["Se", 0.9946, 0.1733, 0.1323], ["Mo", 0.4964, 0.8401, 0.063], ["Se", 0.1618, 0.5062, 0.9946], ["Se", 0.1613, 0.5064, 0.132], ["Mo", 0.4947, 0.3399, 0.0641], ["Se", 0.1622, 0.0072, 0.9944], ["Se", 0.1619, 0.0067, 0.1322], ["Mo", 0.6607, 0.6725, 0.0632], ["Se", 0.3291, 0.3399, 0.995], ["Se", 0.3279, 0.3402, 0.1327], ["Mo", 0.8279, 0.0074, 0.0632], ["Se", 0.4952, 0.6726, 0.9942], ["Se", 0.4952, 0.6736, 0.1321], ["Mo", 0.6601, 0.1721, 0.0644], ["Se", 0.3288, 0.8404, 0.9945], ["Se", 0.3294, 0.841, 0.1307], ["Mo", 0.828, 0.5075, 0.0646], ["Se", 0.4956, 0.1744, 0.9949], ["Se", 0.494, 0.1732, 0.1329], ["Mo", 0.9965, 0.8403, 0.063], ["Se", 0.6617, 0.506, 0.9951], ["Se", 0.661, 0.5074, 0.1329], ["Mo", 0.9947, 0.3396, 0.0637], ["Se", 0.6619, 0.0078, 0.9943], ["Se", 0.6615, 0.0055, 0.1327], ["O", 0.6757, 0.2403, 0.8525], ["Hf", 0.2246, 0.2071, 0.3687], ["O", 0.2032, 0.0564, 0.6558], ["O", 0.3558, 0.9026, 0.6585], ["Hf", 0.1814, 0.6822, 0.6389], ["O", 0.7851, 0.5073, 0.534], ["Hf", 0.0568, 0.4002, 0.7248], ["Hf", 0.9883, 0.7589, 0.5497], ["O", 0.6092, 0.206, 0.3079], ["O", 0.3488, 0.218, 0.7465], ["Hf", 0.8433, 0.1877, 0.611], ["Hf", 0.1873, 0.2009, 0.7042], ["Hf", 0.777, 0.413, 0.4558], ["Mg", 0.6126, 0.8739, 0.4189], ["O", 0.0053, 0.074, 0.3621], ["O", 0.9998, 0.2516, 0.4667], ["O", 0.3587, 0.924, 0.3353], ["Hf", 0.555, 0.0467, 0.502], ["Hf", 0.8643, 0.3717, 0.8304], ["O", 0.8979, 0.0787, 0.5656], ["Hf", 0.815, 0.6439, 0.3111], ["Hf", 0.848, 0.5356, 0.6834], ["O", 0.4265, 0.4641, 0.5014], ["O", 0.2672, 0.198, 0.5525], ["O", 0.3657, 0.6547, 0.7579], ["Hf", 0.0561, 0.6692, 0.4069], ["O", 0.1943, 0.5019, 0.6641], ["O", 0.9688, 0.7512, 0.4625], ["O", 0.6267, 0.5298, 0.3325], ["O", 0.967, 0.3449, 0.8895], ["O", 0.6907, 0.504, 0.6328], ["O", 0.9887, 0.2172, 0.6756], ["Hf", 0.6298, 0.5565, 0.5334], ["Hf", 0.5041, 0.2028, 0.8213], ["Hf", 0.962, 0.8957, 0.402], ["O", 0.5838, 0.7585, 0.6978], ["O", 0.3382, 0.3636, 0.6572], ["Mg", 0.3721, 0.3941, 0.7946], ["O", 0.4421, 0.8789, 0.5466], ["O", 0.512, 0.1009, 0.7551], ["O", 0.7127, 0.0613, 0.6732], ["Hf", 0.924, 0.1968, 0.3841], ["O", 0.8038, 0.7919, 0.2641], ["O", 0.9078, 0.2801, 0.3123], ["O", 0.983, 0.7156, 0.6385], ["Hf", 0.853, 0.0305, 0.7196], ["O", 0.6399, 0.1109, 0.5829], ["Mg", 0.5888, 0.0384, 0.3407], ["O", 0.5178, 0.2102, 0.6518], ["O", 0.763, 0.7752, 0.3726], ["O", 0.9835, 0.5133, 0.4623], ["O", 0.0499, 0.9517, 0.5495], ["O", 0.5159, 0.9912, 0.4208], ["O", 0.2351, 0.5543, 0.4804], ["O", 0.4694, 0.7781, 0.8513], ["O", 0.7922, 0.7332, 0.5696], ["Hf", 0.5816, 0.7678, 0.7855], ["Hf", 0.3311, 0.9906, 0.4099], ["Hf", 0.2615, 0.6166, 0.8279], ["Hf", 0.0736, 0.1412, 0.5152], ["O", 0.3763, 0.7077, 0.6317], ["Mg", 0.6841, 0.218, 0.713], ["O", 0.5149, 0.3526, 0.5591], ["O", 0.6773, 0.9686, 0.4891], ["O", 0.1354, 0.3316, 0.3711], ["O", 0.924, 0.9785, 0.4681], ["O", 0.5244, 0.3859, 0.83], ["O", 0.1149, 0.5793, 0.5702], ["Hf", 0.051, 0.4195, 0.5168], ["O", 0.8351, 0.5084, 0.2695], ["Hf", 0.3656, 0.76, 0.3197], ["Hf", 0.3614, 0.0541, 0.6993], ["Hf", 0.2663, 0.509, 0.4055], ["O", 0.8611, 0.8949, 0.6712], ["O", 0.6586, 0.847, 0.5971], ["O", 0.6182, 0.4587, 0.4515], ["Hf", 0.5272, 0.9016, 0.6229], ["Hf", 0.3912, 0.5699, 0.6841], ["Hf", 0.7727, 0.8896, 0.5274], ["O", 0.8428, 0.5331, 0.8275], ["O", 0.3858, 0.4255, 0.39], ["O", 0.4586, 0.6857, 0.3873], ["O", 0.8618, 0.2804, 0.7568], ["O", 0.2265, 0.8021, 0.4456], ["Mg", 0.03, 0.8861, 0.694], ["Hf", 0.5749, 0.5814, 0.4009], ["O", 0.6747, 0.6929, 0.8249], ["O", 0.1828, 0.8193, 0.5687], ["Mg", 0.7331, 0.8847, 0.3125], ["O", 0.7978, 0.6647, 0.7215], ["O", 0.2065, 0.3606, 0.7509], ["O", 0.6857, 0.3962, 0.7362], ["O", 0.8041, 0.3422, 0.6498], ["O", 0.2148, 0.7517, 0.8507], ["O", 0.842, 0.5182, 0.3795], ["O", 0.2806, 0.6807, 0.2495], ["Hf", 0.4165, 0.2675, 0.4781], ["O", 0.3305, 0.4903, 0.8561], ["O", 0.5573, 0.8699, 0.3], ["O", 0.0324, 0.0525, 0.7438], ["O", 0.5148, 0.5747, 0.6069], ["O", 0.41, 0.1966, 0.4002], ["O", 0.0791, 0.4875, 0.8005], ["Mg", 0.5206, 0.3743, 0.6869], ["Hf", 0.6918, 0.5424, 0.7929], ["O", 0.1873, 0.9075, 0.7458], ["O", 0.0356, 0.5657, 0.7001], ["Mg", 0.2443, 0.0179, 0.5707], ["O", 0.6251, 0.252, 0.4987], ["O", 0.1649, 0.9994, 0.3938], ["Hf", 0.7981, 0.3603, 0.3231], ["O", 0.7277, 0.9524, 0.7818], ["O", 0.281, 0.2064, 0.2928], ["O", 0.3395, 0.0618, 0.8563], ["Hf", 0.6683, 0.3198, 0.5845], ["O", 0.7479, 0.0203, 0.3686], ["O", 0.6534, 0.7104, 0.4781], ["O", 0.7887, 0.2768, 0.4052], ["O", 0.9964, 0.7626, 0.3503], ["O", 0.138, 0.3272, 0.561], ["O", 0.3729, 0.0651, 0.4969], ["O", 0.0139, 0.8704, 0.8561], ["O", 0.1903, 0.6154, 0.3653], ["O", 0.8627, 0.3204, 0.5504], ["Mg", 0.264, 0.7349, 0.5166], ["Hf", 0.3356, 0.3892, 0.5743], ["Hf", 0.1826, 0.8965, 0.8281], ["O", 0.2204, 0.2149, 0.4559], ["Hf", 0.7052, 0.712, 0.6505], ["O", 0.5112, 0.5175, 0.7365], ["H", 0.2801, 0.1932, 0.2536], ["H", 0.8163, 0.8033, 0.2243], ["H", 0.5314, 0.2178, 0.3109], ["H", 0.3108, 0.7234, 0.2138], ["H", 0.4813, 0.8587, 0.8687], ["H", 0.9267, 0.2792, 0.9186], ["H", 0.3866, 0.5103, 0.8886], ["H", 0.9178, 0.8274, 0.8533]]}, "structure_after_r2scan": {"lattice_angstrom": [[11.46, 0.0, 0.0], [-5.73, 9.924, 0.0], [0.0, 0.0, 24.068]], "sites_fractional": [["Mo", 0.157, 0.6851, 0.061], ["Se", 0.822, 0.3533, 0.9933], ["Se", 0.8237, 0.3523, 0.1309], ["Mo", 0.3238, 0.0191, 0.0612], ["Se", 0.99, 0.6848, 0.9919], ["Se", 0.9915, 0.6862, 0.1306], ["Mo", 0.1574, 0.1844, 0.0616], ["Se", 0.8236, 0.8517, 0.992], ["Se", 0.8241, 0.8518, 0.1291], ["Mo", 0.3225, 0.5182, 0.0611], ["Se", 0.9909, 0.1841, 0.9934], ["Se", 0.9902, 0.1853, 0.1305], ["Mo", 0.4905, 0.8524, 0.061], ["Se", 0.1561, 0.5183, 0.9915], ["Se", 0.1557, 0.5179, 0.1301], ["Mo", 0.491, 0.3526, 0.0616], ["Se", 0.1577, 0.0187, 0.9918], ["Se", 0.1573, 0.0181, 0.1306], ["Mo", 0.6565, 0.6842, 0.061], ["Se", 0.3239, 0.3513, 0.9924], ["Se", 0.3235, 0.3522, 0.1305], ["Mo", 0.823, 0.0185, 0.0614], ["Se", 0.49, 0.6849, 0.992], ["Se", 0.4899, 0.6851, 0.1299], ["Mo", 0.6565, 0.1856, 0.0618], ["Se", 0.3238, 0.8525, 0.9919], ["Se", 0.3237, 0.8521, 0.1301], ["Mo", 0.8235, 0.5196, 0.062], ["Se", 0.4908, 0.1861, 0.9923], ["Se", 0.4898, 0.1854, 0.1307], ["Mo", 0.9916, 0.8522, 0.0609], ["Se", 0.6574, 0.5184, 0.9921], ["Se", 0.6569, 0.5191, 0.131], ["Mo", 0.9898, 0.352, 0.0612], ["Se", 0.6572, 0.0198, 0.992], ["Se", 0.6565, 0.0184, 0.1306], ["O", 0.6674, 0.235, 0.8508], ["Hf", 0.2246, 0.2005, 0.368], ["O", 0.2017, 0.0562, 0.6555], ["O", 0.3558, 0.8998, 0.6592], ["Hf", 0.1773, 0.68, 0.6406], ["O", 0.7888, 0.5111, 0.5342], ["Hf", 0.0548, 0.3987, 0.727], ["Hf", 0.9866, 0.751, 0.5503], ["O", 0.6136, 0.1971, 0.3099], ["O", 0.351, 0.2205, 0.7455], ["Hf", 0.8419, 0.1859, 0.6119], ["Hf", 0.1858, 0.2014, 0.7035], ["Hf", 0.7793, 0.4112, 0.4572], ["Mg", 0.6178, 0.8657, 0.4233], ["O", 0.0076, 0.0684, 0.3615], ["O", 0.0043, 0.2519, 0.4682], ["O", 0.363, 0.9134, 0.3361], ["Hf", 0.5589, 0.0457, 0.5028], ["Hf", 0.8578, 0.3629, 0.8316], ["O", 0.9031, 0.0804, 0.567], ["Hf", 0.8203, 0.6381, 0.3113], ["Hf", 0.8457, 0.5332, 0.6852], ["O", 0.4264, 0.4639, 0.4999], ["O", 0.2695, 0.195, 0.5521], ["O", 0.3584, 0.6529, 0.7569], ["Hf", 0.0609, 0.6638, 0.4074], ["O", 0.189, 0.501, 0.6653], ["O", 0.9723, 0.7491, 0.4631], ["O", 0.6289, 0.5247, 0.331], ["O", 0.9474, 0.3146, 0.8892], ["O", 0.6897, 0.5009, 0.6341], ["O", 0.9897, 0.2173, 0.6767], ["Hf", 0.6313, 0.559, 0.5319], ["Hf", 0.4973, 0.2017, 0.8194], ["Hf", 0.967, 0.8908, 0.403], ["O", 0.5767, 0.7568, 0.6954], ["O", 0.3384, 0.3657, 0.6573], ["Mg", 0.3699, 0.3958, 0.7957], ["O", 0.4447, 0.8779, 0.5468], ["O", 0.5083, 0.0983, 0.7541], ["O", 0.7128, 0.0584, 0.6743], ["Hf", 0.9264, 0.1901, 0.3862], ["O", 0.8123, 0.7884, 0.2643], ["O", 0.9097, 0.273, 0.3146], ["O", 0.9824, 0.7124, 0.6399], ["Hf", 0.8528, 0.0284, 0.721], ["O", 0.6394, 0.1089, 0.5845], ["Mg", 0.5913, 0.0276, 0.3419], ["O", 0.5153, 0.2104, 0.651], ["O", 0.7695, 0.7688, 0.3729], ["O", 0.9851, 0.51, 0.4632], ["O", 0.045, 0.9453, 0.5496], ["O", 0.5188, 0.9846, 0.4223], ["O", 0.2363, 0.5537, 0.4828], ["O", 0.4689, 0.779, 0.8484], ["O", 0.7925, 0.731, 0.5705], ["Hf", 0.5779, 0.7578, 0.7843], ["Hf", 0.3352, 0.9855, 0.4094], ["Hf", 0.2595, 0.6203, 0.8279], ["Hf", 0.0777, 0.1416, 0.5153], ["O", 0.3712, 0.7023, 0.6292], ["Mg", 0.6822, 0.2148, 0.7138], ["O", 0.5169, 0.3548, 0.5578], ["O", 0.684, 0.9702, 0.4918], ["O", 0.1373, 0.3265, 0.373], ["O", 0.9289, 0.9809, 0.4671], ["O", 0.5213, 0.3861, 0.8308], ["O", 0.1049, 0.5754, 0.5724], ["Hf", 0.0525, 0.4185, 0.519], ["O", 0.8397, 0.5012, 0.2712], ["Hf", 0.373, 0.7493, 0.3213], ["Hf", 0.3591, 0.0517, 0.6985], ["Hf", 0.2683, 0.501, 0.4089], ["O", 0.8583, 0.8919, 0.6725], ["O", 0.661, 0.846, 0.5971], ["O", 0.6206, 0.4572, 0.4513], ["Hf", 0.5268, 0.8962, 0.6235], ["Hf", 0.3854, 0.5684, 0.6836], ["Hf", 0.7821, 0.8928, 0.5293], ["O", 0.8407, 0.528, 0.8305], ["O", 0.3886, 0.4188, 0.3905], ["O", 0.4595, 0.6776, 0.3882], ["O", 0.8582, 0.2758, 0.7578], ["O", 0.228, 0.7995, 0.4463], ["Mg", 0.0299, 0.8869, 0.6935], ["Hf", 0.577, 0.5755, 0.399], ["O", 0.6731, 0.6899, 0.8271], ["O", 0.1825, 0.817, 0.5692], ["Mg", 0.7427, 0.8818, 0.3139], ["O", 0.7942, 0.6606, 0.7232], ["O", 0.2062, 0.3602, 0.751], ["O", 0.6803, 0.3922, 0.7381], ["O", 0.8033, 0.3407, 0.6511], ["O", 0.2096, 0.7529, 0.8501], ["O", 0.8419, 0.514, 0.3807], ["O", 0.3009, 0.6588, 0.251], ["Hf", 0.4201, 0.2651, 0.4765], ["O", 0.3315, 0.4964, 0.8561], ["O", 0.5635, 0.8604, 0.302], ["O", 0.0341, 0.053, 0.7443], ["O", 0.5169, 0.5741, 0.6053], ["O", 0.4148, 0.192, 0.3994], ["O", 0.0766, 0.4817, 0.8037], ["Mg", 0.5178, 0.3731, 0.6895], ["Hf", 0.6927, 0.5411, 0.7958], ["O", 0.186, 0.9072, 0.7455], ["O", 0.0327, 0.5645, 0.7036], ["Mg", 0.2429, 0.014, 0.5693], ["O", 0.6259, 0.2513, 0.4999], ["O", 0.1693, 0.9951, 0.3918], ["Hf", 0.8012, 0.3538, 0.3256], ["O", 0.7252, 0.9419, 0.7813], ["O", 0.2851, 0.2137, 0.2917], ["O", 0.3323, 0.063, 0.8546], ["Hf", 0.666, 0.3188, 0.5862], ["O", 0.751, 0.0129, 0.3715], ["O", 0.6571, 0.7136, 0.4771], ["O", 0.7927, 0.2732, 0.4078], ["O", 0.0014, 0.7565, 0.351], ["O", 0.1434, 0.328, 0.5613], ["O", 0.3753, 0.0628, 0.4961], ["O", 0.007, 0.87, 0.8553], ["O", 0.194, 0.609, 0.368], ["O", 0.8622, 0.3178, 0.5511], ["Mg", 0.267, 0.7347, 0.518], ["Hf", 0.3407, 0.3873, 0.5736], ["Hf", 0.1757, 0.8963, 0.8277], ["O", 0.2226, 0.2092, 0.455], ["Hf", 0.7022, 0.7094, 0.6503], ["O", 0.5097, 0.5239, 0.7382], ["H", 0.3449, 0.2625, 0.2619], ["H", 0.8287, 0.8053, 0.225], ["H", 0.5348, 0.207, 0.3137], ["H", 0.3539, 0.6701, 0.2183], ["H", 0.4978, 0.8601, 0.8696], ["H", 0.9039, 0.2291, 0.908], ["H", 0.3867, 0.5149, 0.8888], ["H", 0.911, 0.8318, 0.8559]]}, "definitions": "The barrier for holes is the channel's valence edge less the insulator's, and that for electrons is the insulator's conduction edge less the channel's. By our own rule, the glass's valence edge passes over one filled level for every 20 anions, which in oxides usually puts it 0.2 to 0.7 eV under the highest, and with nitrogen can put it further. Its conduction edge passes over up to as many empty levels that are spread over fewer than ten atoms.", "run_times": ["r²SCAN and HSE06 on the channel in our DFT code, 2 runs (3 to 12 atoms): 10 to 58 s each on 16 vCPUs (AMD EPYC).", "melt, quench and vibrations of the glass with PET-MAD, 6 runs (98 atoms): 1,162 to 2,651 s each on 4 vCPUs (AMD EPYC, Intel Xeon).", "r²SCAN relaxation of the glass in our DFT code, 6 runs (98 atoms): 187 to 298 s each on 16 vCPUs (AMD EPYC).", "levels of the glass in our DFT code, once with HSE06 and twice with dielectric-dependent PBE0, 6 runs (98 atoms): 358 to 426 s each on 16 vCPUs (AMD EPYC).", "melt and quench of the film with PET-MAD, 16 runs (138 atoms): 1,072 to 2,748 s each on 4 vCPUs (AMD EPYC, Intel Xeon).", "relaxation of the sheet on the film with PET-MAD and D3, 16 runs (174 atoms): 331 to 861 s each on 4 vCPUs (AMD EPYC, Intel Xeon).", "r²SCAN+rVV10 relaxation of the stack in our DFT code, 16 runs (174 atoms): 94 to 286 s each on 16 vCPUs (AMD EPYC, Intel Xeon)."]}